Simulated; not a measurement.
{"formula": "ZnFeP2O7", "space_group": "P-1", "property": "magnetic ordering temperature, exchange couplings and magnons", "method": {"name": "r²SCAN+U (U = 2.5 eV on Fe) fit to collinear orders' energies, with a classical Monte Carlo", "program": "The DFT code and UppASD 6.0.2", "known_error": "On oxides and fluorides with a U it was mostly too low, and came within a quarter of the measured ordering temperature for 7 of 9 in our first test but only 1 of 11 in a second, where it gave 0.1 to 2 times the measured one, and it was far too high for a ferromagnetic iodide."}, "notes": ["These values belong to the calculated collinear order, which may well not be the real one, and another order would have others.", "The couplings are from the energies of collinear orders, with the relaxed crystal held. 23 runs were made, in cells of up to 44 atoms. The k-meshes have 20 to 48 points.", "The model leaves out anisotropy, which can hold a collinear order against a small gain.", "The Curie–Weiss temperature is much rougher than an ordering temperature, and can have the wrong sign where couplings compete.", "A coupling's neighbours are the number of such pairs that an atom of its first site has, on average.", "With the same couplings, quantum spins S would have mean-field and Curie–Weiss temperatures (S + 1)/S times as large as these classical ones.", "With a U the couplings and magnons may still be too strong. Classical spins order too low, which can hide that in the temperature.", "The remaining notes are on the crystal's structure and ground state.", "In our tests on oxides, the gap in r²SCAN with a U missed measured ones by 0.5 eV on average, and was about as often too wide as too narrow.", "r²SCAN+U can choose the wrong magnetic order, or give one to a crystal that really has none."], "caution": "Some of these results are doubtful; see the notes after them.", "structure": {"cell": {"a": 5.554, "b": 6.318, "c": 7.366, "alpha": 82.27, "beta": 86.44, "gamma": 72.38}, "sites": [["Zn", "2i", 0.1776, 0.3455, 0.3446], ["Fe", "2i", 0.2337, 0.8444, 0.8056], ["P", "2i", 0.2795, 0.8024, 0.3898], ["P", "2i", 0.3032, 0.3177, 0.9081], ["O", "2i", 0.1158, 0.6456, 0.4275], ["O", "2i", 0.1239, 0.0431, 0.3315], ["O", "2i", 0.1387, 0.5509, 0.8333], ["O", "2i", 0.1829, 0.1367, 0.8935], ["O", "2i", 0.3958, 0.3124, 0.0997], ["O", "2i", 0.4443, 0.7232, 0.2148], ["O", "2i", 0.4481, 0.7839, 0.5509]], "relaxed_in": "r²SCAN+U (U = 2.5 eV on Fe)", "starting_structure": "a calculated one from the Materials Project"}, "values": {"neel_temperature_K": 2.5, "mean_field_temperature_K": 9.6, "curie_weiss_temperature_K": -13, "model_keeps_the_order": false, "magnon_bandwidth_meV": null, "mean_spins_with_what_they_induce_μB": {"Fe": 4.0}, "chief_couplings": [{"pair": "Fe–Fe", "distance_Å": 4.04, "neighbours": 1, "spins": "parallel", "J_meV": 0.06}, {"pair": "Fe–Fe", "distance_Å": 5.08, "neighbours": 1, "spins": "parallel", "J_meV": -0.39}, {"pair": "Fe–Fe", "distance_Å": 5.18, "neighbours": 1, "spins": "opposed", "J_meV": -1.38}, {"pair": "Fe–Fe", "distance_Å": 5.18, "neighbours": 1, "spins": "opposed", "J_meV": -0.05}, {"pair": "Fe–Fe", "distance_Å": 5.55, "neighbours": 2, "spins": "opposed", "J_meV": -0.01}, {"pair": "Fe–Fe", "distance_Å": 5.69, "neighbours": 1, "spins": "parallel", "J_meV": -0.05}, {"pair": "Fe–Fe", "distance_Å": 6.04, "neighbours": 1, "spins": "opposed", "J_meV": -0.01}, {"pair": "Fe–Fe", "distance_Å": 6.32, "neighbours": 2, "spins": "opposed", "J_meV": -0.7}, {"pair": "Fe–Fe", "distance_Å": 6.62, "neighbours": 1, "spins": "opposed", "J_meV": 0.0}, {"pair": "Fe–Fe", "distance_Å": 7.37, "neighbours": 2, "spins": "opposed", "J_meV": 0.0}, {"pair": "Fe–Fe", "distance_Å": 7.71, "neighbours": 1, "spins": "parallel", "J_meV": 0.0}]}, "ground_state": {"method": "r²SCAN+U", "program": "dft", "energy_above_hull_meV_per_atom": 6, "magnetic_order": "antiferromagnetic"}, "notes_on_the_results": {"notes": ["They are fitted to E = −Σ J e·e over pairs of unit vectors, so a positive J favours parallel spins. There are 12 couplings, out to 7.7 Å, which take in those of longer bonds. Of the couplings, 1 is too small to tell from none, and taken as none. The fit misses the energies by 0.00 meV per spin, where those energies span 2.9 meV per spin.", "All of one atom's couplings add up to: Fe +2.47 meV. In such a sum each counts as positive where it favours this order. In the model, parallel spins lie 2.9 meV per spin above this order, with the structure held.", "Cooled in UppASD, the model ends in a spiral or canted state, 0.01 meV per spin below this order. That gain is 0.7% of the cooled state's energy. In that state the Fe–Fe pairs at 5.18 Å that are opposed in this order have a mean cosine of −0.72, and the Fe–Fe pairs at 5.69 Å that are parallel in this order have a mean cosine of −0.27.", "In a classical Monte Carlo (UppASD) the cooled state orders at 2.5 K, against 9.6 K in mean field. That state isn't the collinear order that was calculated, but is nearly level with it and has no net moment either, so its temperatures are taken for the crystal's."]}, "run_times": {"this_property": ["r²SCAN+U single point, 23 runs (spin-polarised): from 12 s (22 atoms, 48 k-points) to 25 s (44 atoms, 24 k-points) on 16 vCPUs (AMD EPYC), summing to 6.9 min.", "UppASD, classical Heisenberg Monte Carlo temperature scan with the model's ground state (4 spins and 28 couplings per cell, supercells of some thousands of spins): 96 s on 16 vCPUs (AMD EPYC).", "Together these used 2.3 vCPU-hours."]}}